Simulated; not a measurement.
{"formula": "Ag2CuPdBr6", "space_group": "P1", "property": "magnetic ground state among collinear orders", "method": {"name": "r²SCAN+rVV10", "program": "dft", "known_error": "On insulators without a U in our tests, it told rightly whether a magnet has a net moment or is an antiferromagnet in 124 of 135, missed measured ordered moments by 0.4 μB on average, and gave an order to 9 of 22 that really have none. Its competing phases and elements may have used any of our builds. Put on one zero, their energies agreed within 0.13 meV per atom in nine of ten, but about one magnetic run in fifty ended in another state."}, "notes": ["The moments are spins alone, and a site's is that within a sphere whose radius is about 0.4 of its atom's shortest bond.", "A label such as Br2 counts that element's sites, in the structure's order.", "r²SCAN binds monovalent Cu in halides too weakly against divalent Cu and the metal, by 0.3 to 0.5 eV for each Cu atom in our tests against measurement. So it makes the real CuCl, CuBr and CuI unstable, and halides with less Cu too stable.", "Without a U, the gap in r²SCAN+rVV10 of a compound with moments on an open d shell can be several times too narrow."], "caution": "Some of these results are doubtful; see the notes after them.", "values": {"magnetic_order": "antiferromagnetic", "kind_of_order_is_decided_in_this_method": false, "net_moment_μB_per_formula_unit": 0.0, "site_moments_μB": {"Cu": [0.43, -0.43], "Pd": [0.04, -0.04], "Br2": [0.08, -0.08], "Br3": [0.08, -0.08], "Br5": [0.08, -0.08], "Br6": [0.09, -0.09]}, "list_of_orders": [{"order": "the ground state's order (spins opposed in all of the Cu–Cu pairs at 6.43 Å, half at 6.75 Å and all at 7.29 Å)", "energy_meV_per_magnetic_atom": -0.9}, {"order": "parallel spins", "energy_meV_per_magnetic_atom": 0}, {"order": "spins opposed in none of the Cu–Cu pairs at 6.43 Å, all at 6.75 Å and all at 7.29 Å", "energy_meV_per_magnetic_atom": 0.1}, {"order": "spins opposed in none of the Cu–Cu pairs at 6.43 Å, all at 6.75 Å and none at 7.29 Å", "energy_meV_per_magnetic_atom": 1.1}]}, "structure": {"cell": {"a": 6.43, "b": 6.75, "c": 7.292, "alpha": 86.42, "beta": 68.86, "gamma": 61.61}, "sites": [["Ag", "1a", 0, 0, 0], ["Ag", "1a", 0.3989, 0.392, 0.504], ["Cu", "1a", 0.7945, 0.7185, 0.5194], ["Pd", "1a", 0.2941, 0.2074, 0.0337], ["Br", "1a", 0.023, 0.3846, 0.8395], ["Br", "1a", 0.1664, 0.7269, 0.2984], ["Br", "1a", 0.4321, 0.6859, 0.7288], ["Br", "1a", 0.5523, 0.0324, 0.2386], ["Br", "1a", 0.6929, 0.0441, 0.735], ["Br", "1a", 0.9055, 0.366, 0.3328]], "relaxed_in": "r²SCAN+rVV10", "starting_structure": "a calculated one from the Alexandria database"}, "ground_state": {"method": "r²SCAN+rVV10", "program": "dft", "energy_above_hull_meV_per_atom": 47}, "notes_on_the_results": {"notes": ["By their coarse meshes of k-points, the list's energies can be several meV off.", "The crystal's relaxation moved far from the starting structure.", "The magnetic order is undecided, since the lowest states are too close to rank with confidence. One of them has a net moment of 1.0 μB per formula unit, and the values are for another. Spins are opposed in all of the Cu–Cu pairs at 6.43 Å and in half at 6.75 Å. The spins form alternating (101) layers, 5.2 Å apart. With its spins parallel, the net moment is 1.00 μB per formula unit, which counts the spin outside the spheres too.", "This is the lowest state found from 13 collinear starts. The list's distances and energies, per Cu, are from rougher runs with fewer k-points, on the structure relaxed from parallel spins. With the full k-points, and relaxed only where that promised a gain, this state lies 0.9 meV per Cu below parallel spins. Relaxing this order promised next to no gain, so its structure is the one to which the parallel start relaxed. The gap depends on the order: in r²SCAN+rVV10 and on the same k-points, another state, with a net moment of 1.0 μB per formula unit, has a gap that is 0.08 eV narrower. The list leaves out further states, from +1.4 up."]}}